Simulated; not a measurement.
{"defect": "a dangling bond on O, backed by two Hf", "passivant": "H", "place": "1.2 Å into the amorphous HfO₂ from interface 2, monolayer WS₂ over amorphous HfO₂", "stack": "amorphous HfO₂ on monolayer WS₂", "series": ["H on the dangling bonds in a stack of amorphous HfO₂ on monolayer WS₂", "H, at the dangling bond that H195 leaves in a stack of amorphous HfO₂ on monolayer MoS₂, and in stacks of the same bonding, by the sheet's metal"], "model": "The clean cell has 198 atoms and is 12.7 × 11.0 Å in the plane. It repeats 6 Å of monolayer WS₂ and 13 Å of amorphous HfO₂, with no vacuum. The periodic stack alternates unstrained monolayer WS₂ with amorphous HfO₂, whose outermost O atoms are 11 Å apart, across van der Waals gaps. One S atom has a weak bond of 2.9 Å to an exposed Hf. The oxide's faces have 2.9 hydroxyl groups per nm². The oxide was melted and quenched alone, between flat walls, on the learned potential NEP89, and then annealed on the learned potential PET-MAD, while a restraint kept the film from polarising along the normal. This one was chosen from 8 that r²SCAN+rVV10 relaxed, by their energies, gaps, built-in fields and odd coordinations. It was made with Mo, of which W then replaced all. r²SCAN+rVV10 aged it by keeping whichever of 294 local disturbances lowered it without ordering the glass further, and relaxed its atoms and its period. It is one model of many possible local structures.", "method": "Plane-wave PAW DFT in our DFT code, with waves that fade out about a cutoff of 510 eV and end at 561, the one k-point (¼, ¼, ¼) and 0.01 eV of Gaussian smearing. The meta-GGA r²SCAN and the screened hybrid HSE06 each relaxed all the atoms, at a fixed lattice. In this stack r²SCAN has rVV10 and HSE06 has D3(BJ), and the others have no dispersion. In the model that corrects for periodic images, the sheet has its bulk crystal's permittivities over one layer's spacing, and a further 0.6 Å of vacuum, with smoothed edges, parts it from the insulator on each side. That width was fitted to the far atoms' potentials in 58 charged states of such stacks with glasses, and in five with h-BN. The learned potential PET-MAD, which knows no charge, relaxed 9 starts of the bare defect and 13 with the passivant, and proposed their forms. Rough neutral single points, and then the relaxed states' orbitals, suggested which charges could be stable with the Fermi level between about -1.3 and 3.7 eV on HSE06's scale below. No charge past ±4 was tried, nor past ±2 in a cell that differs from the clean one only by an O atom or an added H. r²SCAN relaxed the likeliest forms, and any that were built by rule, with the charge +3, +2, +1, 0 or −1 when bare and 0 with the passivant. In each charge that the passivated one held, it also relaxed any new form among the lowest two that another learned potential found from those forms and 32 or more distortions. HSE06 relaxed the lowest of them, and further starts. Each charge's lowest state was then solved again with a free spin and a search for lower electronic states. A charge counts only if it stays at the defect, and its periodic images are removed by this study's own solution of Komsa and Pasquarello's model for layered dielectrics. The single points are only of the charges that HSE06 holds. So small a cell can't show a shallow level. A layer's band edges are calculated apart, in the same functional on a k-mesh, and lined up by the potential at its inner atoms. They are the bulk material's, and lack a thin layer's confinement, though a monolayer's are those of the lone sheet. A crystal's have r²SCAN's shift from spin–orbit coupling, which nothing else has, and a glass's lie in the tails of its bands. No energy has vibrations or temperature.", "known_errors": "Against 10 measured activation energies of H₂'s reaction with dangling bonds and of the H's loss, with zero-point terms, HSE06 was 0.35 eV off on average (16% of their size). That missed our marks, but beat predicting no change between like cases. The others' mean misses were: HISS 0.36 eV (17%), r²SCAN 0.39 eV (18%). At the Si and Ge of a channel, its barriers counted from H₂ in the gas were on average 0.33 eV too low (21%), and its energies to free an H atom 0.48 eV too high (18%). Some of the measured barriers count from H₂ dissolved in the oxide, which could move that first error by 0.1 eV (6%) either way. Those are all in Si, SiGe, SiC or SiO₂, and no other material's, passivant's or step's energy was checked. r²SCAN's anharmonic X–H stretches were on average 2.6% from 12 measured ones, some of them on free surfaces. That failed our check, as it did no better between like cases than predicting no change. Against 10 measured levels of dangling bonds at Si and SiC under SiO₂, HSE06 was 0.58 eV off on average (28% of the gap). That failed our check, as it did no better between like cases than predicting no change. On Si its +1/0 levels were on average 0.31 eV too low (28%), and its 0/−1 levels 0.13 eV too high (12%). On SiC those of a C adatom over a second-layer C, which may not be the measured centre, were 2.01 eV too high (62%). Against 46 measured levels of main-group defects in bulk crystals, placed in the middle of such stacks' channels, HSE06 gave a value for 43, and was 0.13 eV off on average (7% of the gap). That missed our marks, but beat predicting no change between like cases. Against 24 measured levels of transition metals placed likewise, HSE06 was 0.18 eV off on average (13% of the gap). That passed our check. Against 9 measured levels in insulators, which are less surely assigned, HSE06 gave a value for 7, and was 0.54 eV off on average (8% of the insulator's calculated gap), mostly too low. That missed our marks, but beat predicting no change between like cases. Against 36 measured valence offsets at insulators, HSE06 was 0.73 eV off on average (36% of their size), mostly too low. That missed our marks, but beat predicting no change between like cases. HSE06's isotropic hyperfine couplings were a median of 22% from 9 measured ones. That missed our marks, but beat predicting no change between like cases. A 4×4 k-mesh moved r²SCAN's formation energies of seven defects by up to 0.03 eV (about 1%) in a stack on Si that is 12 Å wide, and a Si vacancy's by 0.18 eV (about 5%) in one of 11 Å. The search for forms had one round unless the method says two, and it can miss a lower one, above all in a glass. After one round, a harder search put some charge over 0.1 eV lower in r²SCAN in 18 of 70 random defects, by 0.55 eV on average (19% of those formation energies) and up to 1.3. After two, a third round did so in 8 of 50 others, by 0.47 eV on average (23% of those formation energies) and up to 1.0. A state with fewer than two unpaired electrons had our DFT code's light search for lower electronic states, and its standard one lowered none of 180 such states. In 139 defects, VASP's r²SCAN levels on the same structures differed by 0.02 eV on average (0.8% of the first layer's HSE06 gap). In 73 cases drawn at random, a wider search from another seed found a passivated form over 0.1 eV lower in r²SCAN for 21, by up to 3.44 eV (74% of its binding energy). In 69 cases, VASP's r²SCAN binding energy on the same structures differed by 0.03 eV on average (0.5%).", "notes": ["The passivated site is the clean stack's own, which was built round this H.", "In each charge the search preferred forms in which the passivant stays as a cap on that atom. One with other bonds can be lower.", "The lone interstitial: In HSE06's charge +1 it brings the new bonds Hf80–O147 and O187–H199.", "Where a charge has rebonded, that goes into its binding and reaction energies too.", "Bare: In HSE06's charge +1 every held start rebonded, so that the defect left the site at which it was made, or spread into the glass. A level to a charge that stayed includes that rearrangement, which needn't be undone when the carrier returns.", "Bare: The defect may have further levels in its own layer's wider gap, since a charge whose orbital lies in the bands of monolayer WS₂ can't be kept on it here.", "Bare: At a level outside the gap of monolayer WS₂, one of the two charges would in time give its carrier to those bands. It stays at the defect here, since this thin cell's gap is wider or its own atoms hold it.", "With the passivant: No other charge was run, as no form had an orbital at the defect that could take one in that range. This cell can't show a shallow level.", "With the passivant: The defect may have further levels in its own layer's wider gap, since a charge whose orbital lies in the bands of monolayer WS₂ can't be kept on it here."], "conventions": "Edges, levels and orbitals count from each functional's own valence edge of monolayer WS₂, where that layer comes nearest to the bare defect, though a lone interstitial inside that layer counts from the edge at its own place. A built-in field makes that edge vary with depth, which moves any energy that changes the charge. A binding energy is what it takes to remove the passivant, and a reaction energy is negative where passivation gives energy off. An energy at an edge or at mid-gap has the Fermi level there in monolayer WS₂, and each defect in its lowest held charge. Atoms keep their numbers in the clean stack, added ones follow those, and z runs across the layers. Each near atom is at its periodic image nearest the defect, so a bond may cross the cell's edge. An IAO charge is an atom's charge in our DFT code's intrinsic atomic orbitals.", "band_edges_eV": {"HSE06": {"monolayer WS₂": {"valence": 0.0, "conduction": 2.07}, "amorphous HfO₂": {"valence": -1.34, "conduction": 4.22}}, "HISS": {"monolayer WS₂": {"valence": 0.0, "conduction": 2.15}, "amorphous HfO₂": {"valence": -1.78, "conduction": 4.58}}, "TASK": {"monolayer WS₂": {"valence": 0.0, "conduction": 1.78}, "amorphous HfO₂": {"valence": -0.77, "conduction": 4.55}}, "r²SCAN": {"monolayer WS₂": {"valence": 0.0, "conduction": 1.71}, "amorphous HfO₂": {"valence": -0.86, "conduction": 3.55}}}, "binding_energy_eV": {"against a free H atom": {"with both in charge 0": {"HSE06": 5.1, "HISS": 5.23}, "at the valence edge": {"HSE06": 4.61, "HISS": 4.65, "r²SCAN": 4.54}, "at mid-gap": {"HSE06": 3.89, "HISS": 3.98, "r²SCAN": 3.69}, "at the conduction edge": {"HSE06": 2.86, "HISS": 2.9, "r²SCAN": 2.83}}, "against interstitial H, as found at one place 5.6 Å into the amorphous HfO₂": {"at the valence edge, where HSE06 gives that the charge +1": {"HSE06": 0.13, "r²SCAN": 0.38}, "at mid-gap, where HSE06 gives that the charge +1": {"HSE06": 0.44, "r²SCAN": 0.38}, "at the conduction edge, where HSE06 gives that the charge +1": {"HSE06": 0.44, "r²SCAN": 0.38}}}, "reaction_energy_at_mid-gap_eV": {"exchanging atoms with H₂ molecules": {"HSE06": -1.62, "HISS": -1.72, "r²SCAN": -1.35}}, "effect on the gap of monolayer WS₂": {"bare, it has a deep level in the gap, with a charge that has rebonded; with the passivant, it is neutral across the gap": ["HSE06", "HISS"], "bare, it has the charge −1 across the gap, as a fixed charge or an ionised acceptor; with the passivant, it is neutral across the gap": ["r²SCAN"]}, "lowest_held_charges_as_the_Fermi_level_rises_through_that_gap": {"bare": {"HSE06": ["+1", "−1"], "HISS": ["+1", "−1"], "TASK": ["−1"], "r²SCAN": ["−1"]}, "passivated": {"HSE06": ["0"], "HISS": ["0"], "r²SCAN": ["0"]}}, "charge_transition_levels_eV": {"bare": {"+1/0, which are never the lowest together in HSE06": {"HSE06": 0.49, "HISS": 0.58, "TASK": 0.14}, "+1/−1": {"HSE06": 0.16, "HISS": 0.2, "TASK": -0.1, "r²SCAN": -0.2}, "0/−1, which are never the lowest together in HSE06": {"HSE06": -0.18, "HISS": -0.17, "TASK": -0.34}}, "passivated": "No deep level was found."}, "agreement_of_the_functionals": {"spread_of_the_binding_energy_at_mid-gap": "0.29 eV, or 7% of HSE06's binding energy", "all_give_the_reaction_with_the_elements_one_sign": true, "all_give_one_effect_on_the_gap": false}, "bare_at_mid-gap_in_HSE06": [{"charge": "−1", "net_spin_moment_mu_B": 0, "atoms": [{"atom": "O101", "bonds_angstrom": {"Hf85": 1.974, "Hf78": 2.02}, "bond_angles_degrees": [112.3], "iao_charge": -0.81, "iao_charge_in_the_clean_stack": -0.8}], "largest_move_of_a_host_atom_angstrom": {"within 5 Å": 0.25, "beyond": 0.08}, "included_correction_for_periodic_images_eV": 0.06}], "passivated_in_HSE06": [{"charge": "0", "net_spin_moment_mu_B": 0, "atoms": [{"atom": "O101", "bonds_angstrom": {"H195": 0.959, "Hf85": 2.154, "Hf78": 2.19}, "bond_angles_degrees": [108.2, 117.6, 124.0], "iao_charge": -0.8, "iao_charge_in_the_clean_stack": -0.8}, {"atom": "H195", "bonds_angstrom": {"O101": 0.959}, "iao_charge": 0.38, "iao_charge_in_the_clean_stack": 0.38}], "distances_across_the_defect_angstrom": {"O101–H195": 0.96}, "largest_move_of_a_host_atom_angstrom": {"within 5 Å": 0.01, "beyond": 0.01}, "included_correction_for_periodic_images_eV": 0.0, "near_atoms_angstrom": {"O101": [-0.08, -0.39, -0.27], "H195": [0.08, 0.39, 0.27], "Hf85": [-1.94, -0.5, -1.34], "Hf78": [1.46, -1.4, -1.45], "S25": [-1.31, 0.39, 2.4], "O152": [-0.51, 1.33, -2.43], "O150": [-0.46, -1.96, -2.19], "S37": [1.87, 0.38, 2.36], "O109": [-0.1, 2.97, -0.65], "O96": [2.1, 0.47, -2.3], "O181": [-2.68, 1.43, -0.99], "S22": [0.28, -2.37, 2.37], "Hf49": [1.31, 2.43, -2.21], "O97": [3.42, -0.82, -0.56], "O158": [-2.5, -2.49, -0.74], "H196": [3.16, 1.92, 0.43], "O156": [2.07, -3.04, -0.65], "H197": [0.08, 3.85, -0.28], "S40": [0.29, 3.13, 2.39]}}], "hydrogen's_vibrations_in_r²SCAN": {"charge": "0", "stretches_with_only_that_bond's_atoms_moving_per_cm": [{"bond": "O101–H195", "length_angstrom": 0.965, "with_H": {"harmonic": 3751, "anharmonic_fundamental": 3572}, "with_D": {"harmonic": 2730, "anharmonic_fundamental": 2635}}], "harmonic_modes_of_its_H_with_all_other_atoms_held_per_cm": [431, 784, 3642], "their_zero_point_energy_eV": {"H": 0.301, "D": 0.213}}, "run_times": ["r²SCAN relaxation in our DFT code, 43 runs (197 to 199 atoms): 128 to 2,231 s each on 16 vCPUs (AMD EPYC, AMD EPYC 9755, AMD EPYC 9R45, Intel Xeon).", "search of the defect's forms with the learned potential PET-MAD, 4 runs (197 to 199 atoms): 91 to 330 s each on 16 vCPUs (AMD EPYC, Intel Xeon).", "r²SCAN single point with a search for lower states in our DFT code, 6 runs (198 to 199 atoms): 217 to 680 s each on 16 vCPUs (AMD EPYC, Intel Xeon, Intel Xeon 6975P-C).", "r²SCAN rough single points on the proposed forms in our DFT code, 9 runs (197 to 199 atoms): 109 to 229 s each on 16 vCPUs (AMD EPYC, Intel Xeon).", "r²SCAN relaxation in our DFT code, 4 runs (197 to 198 atoms): 15 to 24 s each on one H100.", "r²SCAN single point with a search for lower states in our DFT code, 3 runs (197 to 198 atoms): 16 to 25 s each on one H100.", "HSE06 relaxation in our DFT code, 3 runs (198 to 199 atoms): 903 to 1,190 s each on 16 vCPUs (AMD EPYC, Intel Xeon).", "HSE06 single point with a search for lower states in our DFT code (198 atoms): 57 s on one H200.", "HSE06 relaxation in our DFT code, 4 runs (197 to 198 atoms): 21 to 79 s each on one H100.", "HSE06 single point with a search for lower states in our DFT code, 4 runs (197 to 198 atoms): 52 to 56 s each on one H100.", "HISS single point with a search for lower states in our DFT code, 5 runs (197 to 198 atoms): 73 to 91 s each on one H100.", "TASK single point with a search for lower states in our DFT code, 3 runs (197 atoms): 16 to 25 s each on one H100.", "TASK single point with a search for lower states in our DFT code (198 atoms): 602 s on 16 vCPUs (AMD EPYC).", "relaxations with a learned potential, and not DFT, 7 runs (198 to 199 atoms): 5 to 16 s each on one shared H100.", "r²SCAN displacements of hydrogen in our DFT code (198 atoms): 815 s on 16 vCPUs (AMD EPYC 9755).", "HSE06 relaxation in our DFT code (199 atoms): 1,701 s on 32 vCPUs (Intel Xeon).", "HSE06 single point with a search for lower states in our DFT code, 3 runs (199 atoms): 1,543 to 4,589 s each on 32 vCPUs (Intel Xeon)."]}